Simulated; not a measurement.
{"formula": "YRh2", "space_group": "Fd-3m", "property": "relaxed structure and ground state", "method": {"name": "B3LYP", "program": "dft", "in_general": "The crystal is relaxed with density functional theory in a plane-wave PAW code, using B3LYP, a hybrid functional that was fitted to molecules, with a fifth of exact exchange, with spin. DFT starts from a learned potential's guess (PET-MAD or PET-OMat) where that lies near the starting structure, and from the starting structure too where the guess goes far. A few collinear magnetic orders are tried wherever a moment survives, and the relaxation keeps the starting symmetry unless such an order lowers it. All this is at 0 K, for perfectly ordered crystals, without zero-point energy, spin–orbit coupling, a Hubbard U or long-range dispersion forces. Here r²SCAN relaxes each crystal first and searches its magnetic orders. B3LYP then relaxes it again on a coarser k-mesh, and its energy is corrected to the usual mesh by the change that r²SCAN shows between the two. In HSE06, where we tested it, that leaves an error of about 2 meV per atom in an insulator, and up to 20 in a metal. Where both functionals give a crystal no moments and a gap of over 0.15 eV, and r²SCAN shows that the coarser mesh displaces its structure, that is corrected in the same way."}, "notes": ["B3LYP began from r²SCAN's result, and ran on a coarser k-mesh. Its energy is corrected to the usual mesh by the change that r²SCAN shows between the two, which in a metal leaves it uncertain by 5 to 20 meV per atom."], "values": {"volume_Å3_per_atom": 18.11, "density_g_per_cm3": 9.01, "formation_energy_eV_per_atom": -0.951, "band_gap_eV": 0.0, "magnetic_order": "none"}, "structure": {"origin_choice": 2, "cell": {"a": 7.575}, "sites": [["Y", "8a", 0.125, 0.125, 0.125], ["Rh", "16d", 0.5, 0.5, 0.5]], "relaxed_in": "B3LYP", "starting_structure": "a measured one from the Crystallography Open Database", "before_relaxation": {"space_group": "Fd-3m", "origin_choice": 2, "cell": {"a": 7.488}, "sites": [["Y", "8a", 0.125, 0.125, 0.125], ["Rh", "16d", 0.5, 0.5, 0.5]]}}, "measured": ["Measured at an unlisted temperature: a = 7.488 Å (Transactions of the American Society for Metals 53, 479, 1961; COD 1537870). The relaxed volume is 3.5% larger."], "notes_on_the_results": {"notes": ["Relaxed YRh₂: space group Fd-3m, 6 atoms in the primitive cell, 18.11 Å³ per atom, 9.01 g/cm³", "Neighbours: Y has 12 Rh at 3.14 Å and 4 Y at 3.28 Å. Rh has 6 Rh at 2.68 Å and 6 Y at 3.14 Å [icosahedron].", "Formation energy: −0.951 eV per atom, from hcp Y (space group P6_3/mmc, antiferromagnetic in the lowest state that our search found in B3LYP, unlike the real metal) and fcc Rh (space group Fm-3m).", "Magnetism: no moments. No lower state with moments came from a search in r²SCAN, or from a start with high spins in B3LYP.", "r²SCAN had relaxed the crystal to 17.57 Å³ per atom.", "Band gap (B3LYP): none, so it is a metal."]}, "run_times": {"this_calculation": ["r²SCAN single point, 7 runs (6 atoms): from 7 s (5×5×5 k-mesh) to 19 s (5×5×5 k-mesh, spin-polarised) on 4 vCPUs (Intel Xeon), summing to 1.7 min.", "r²SCAN relaxation (6 atoms, 7×7×7 k-mesh, 5 steps): 23 s on 4 vCPUs (Intel Xeon).", "B3LYP single point, 3 runs (6 atoms, 5×5×5 k-mesh): from 10 s to 37 s (spin-polarised) on 16 vCPUs (AMD EPYC), summing to 71 s.", "B3LYP relaxation (6 atoms, 5×5×5 k-mesh, 5 steps): 38 s on 16 vCPUs (AMD EPYC).", "Together these used 37 vCPU-minutes."]}}